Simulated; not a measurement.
{"property": "capture of carriers at a defect's level", "host": "4H-SiC", "formula": "SiC", "space_group": "P6_3mc", "defect": "Cu on a site of Si", "symbol": "Cu_Si", "level": "(-2/-3)", "lies_on": "the hexagonal site of Si", "series": ["Capture at the levels of Cu_Si in 4H-SiC", "Capture at the (-2/-3) level of Cu_Si in 4H-SiC, alone and with a neighbouring defect", "Capture at the (-2/-3) level of defects on a site of Si in 4H-SiC", "Capture at the (-2/-3) level of Cu on a group-IV site, in several hosts"], "method": "Every value is calculated by DFT, and not measured, in our plane-wave PAW DFT code. Each is under its method's name: the screened hybrid HSE06; DD-r²SCAN, which is r²SCAN with a share of 1/ε∞ = 0.151 of unscreened exact exchange; the middle-range hybrid HISS; or plain r²SCAN, whose gap is too narrow. The cell has 160 sites, on r²SCAN's lattice, with a shifted 2×2×2 k-mesh and smooth cutoffs centred on 390 eV (HSE06 and HISS) and 450 eV (DD-r²SCAN and r²SCAN). Each charge's start came from a search of many sites, shapes and spins in r²SCAN and HSE06. HSE06 relaxed those starts. To find two states that a downhill path joins, one charge's structure is then given the other charge and relaxed. Each method relaxed both states at those spins, and followed each along the line through the minima, with closed shells kept unpolarised. Lower electronic states were searched for at both minima's structures, and not at the other points. The points take a looser SCF tolerance than the default, which moved a test's energy by under 0.2 meV. Where the carrier leaves its orbital on the defect, the difference of the two curves is extended as a straight line. Levels have Kumagai and Oba's correction (Phys. Rev. B 89, 195205), and count from that method's own band edges. The ions beyond the cell are added, as a second vibration that a point charge displaces, to the relaxation energies, Huang–Rhys factors, light, barriers and cross-sections. Cross-sections follow Alkauskas, Yan and Van de Walle (Phys. Rev. B 90, 075202), on each method's anharmonic curves. All take HSE06's electron–phonon coupling with the bands within 26 meV of the edge, uncorrected for the cell's charge, and a point charge's Sommerfeld factor at HSE06's harmonic mean mass. That analysis is by our own code. There is no spin–orbit coupling, dispersion term, vibrational entropy or narrowing of the gap by vibrations.", "lab_check": {"result": "This kind missed most of the marks that were set before it was compared with measurements. Only its levels passed. The figures are HSE06's, mostly for Si, Ge and GaN, and no gate oxide or silicon nitride was checked.", "levels": "Passed in HSE06 and DD-r²SCAN, and missed in the other two. 55 of 57 were found, and missed by 0.13 eV on average (10% of the gap), and by up to 0.67. DD-r²SCAN's missed by 0.13, HISS's by 0.18 and r²SCAN's by 0.28. Differences within a host missed by 0.14 eV, which is 90% of their mean size, though those over 0.2 eV had the right sign in 93% of pairs. The only three in oxides (Ga₂O₃ and ZnO) were all about 0.4 eV too shallow (34 to 71% of their depth). HSE06's gaps of GaN and AlN are 8% too narrow, and the other hybrids' 5 to 16% too wide. Oxides' gaps may be further off.", "relaxation_energies": "Missed. 20 were too large by 0.17 eV on average (53% of the measured mean), as an offset and not a factor, and the other hybrids' were larger still. In GaN about 0.07 eV of that comes from how the measured ones are defined. Changes within a host were good to 28%, and those over 0.1 eV had the right sign in 96% of pairs. Ten phonon energies were 37% too low, largely as they leave out the ions beyond the cell.", "light": "Missed. All 16 energies were too low, by 0.45 eV on average (17%; DD-r²SCAN's missed by 12% and HISS's by 11%) and by up to 1.3 in ZnO, though changes over 0.2 eV within a host all had the right sign. Ten widths in GaN were within 11% on average, but their order was unreliable.", "cross_sections": "Missed badly. 30 of 44 got a value. The 16 that release under three times their relaxation energy were off by a median factor of 10, and by up to 10⁵. The other 14 were off by a median factor of about 6,000, and by up to 10¹⁰ or more, nearly all too low, as were all 7 at attractive centres.", "barriers": "Missed. The cross-sections' own had a value for only 11, which missed by 0.02 eV on average, or as much as their size. Of the 16 classical barriers on the curves, 8 were under 0.1 eV, and the rest were 0.12 to 2.3 eV. So a high barrier or a small cross-section here doesn't show that the real capture is slow."}, "known_error": "A random sample, of 69 levels of 25 defects, was repeated in HSE06 in a cell about twice as large, at one k-point. In gaps over 2 eV the levels moved by 0.3% of the gap on average, the relaxation energies by 1.5% of their mean and the barriers by 5% of theirs. In narrower gaps those were 1.3%, 7% and 27%, the last mostly in a few cases. Cross-sections typically moved under twofold, but at worst by over 10⁵ (in Ge). By the later, fuller set of those repeats, about one in nine distances between the minima, and one in seven Huang–Rhys factors, moved by 10% or more. Searching 26 crossings in all coordinates changed their barriers by about 20% of their mean, and lowered 5 by over 0.1 eV. In a small cell, VASP's HSE06 repeated 172 sums of the two relaxation energies to 0.3% of their mean in the wider gaps, and to 0.5% in the narrower. In one more it ended in another electronic state, and was 55% higher. A barrier that rests on an extended curve is rough. Searching 47 defects again, with three times the random moves, found a state that was over 0.1 eV lower at 5 of their 154 stable charges (3%), all in oxides.", "definitions": "Q is the mass-weighted distance along the straight line from the higher charge's minimum (x = 0) to the lower's (x = 1). A charge's relaxation energy is its energy at the other's structure above its own minimum. Its phonon energy is from the cell's curvature along Q about that minimum, and its Huang–Rhys factor counts the phonons in its relaxation. A barrier on the curves is the least classical energy at which the two states meet, with the carrier at its band's edge. Tunnelling or a crossing off the line can make a real activation energy far lower, and a repulsive centre's field adds to it. Marcus's is (released − λ)²/4λ, for the mean relaxation energy λ, where the two are within twofold. A capture is inverted if it releases more than the final charge's relaxation energy. Light's energies are vertical ones, between the level and that band's edge. They're given where they lie in the gap and both charges keep the carrier on the defect, and don't show that it glows. A width is at half height, for a Gaussian. It takes one vibration along the line for all those in the cell, and so is narrower than they would give wherever soft and stiff ones both take part. A cross-section is for direct capture by many phonons alone, into one final structure, and is the coefficient over √(3kT/m), with the density-of-states mass. It leaves out capture through excited or hydrogen-like states, other vibrations, Auger capture and light, so a real one can be far larger. The carrier is taken to be in its band, though many oxides trap holes by themselves. A host's atom between the sites, with an empty site beside it, has sometimes just swung aside by about 1 Å, with its bonds whole. A small v is a vacancy.", "band_gap_eV": {"HSE06": 3.14, "DD-r²SCAN": 3.5, "HISS": 3.68, "r²SCAN": 2.61}, "level_above_valence_band_eV": {"HSE06": 2.76, "DD-r²SCAN": 2.93, "HISS": 3.08, "r²SCAN": 2.36}, "distance_between_the_minima_u½Å": {"HSE06": 0.53, "DD-r²SCAN": 0.52, "HISS": 0.52, "r²SCAN": 0.53}, "longest_move_of_an_atom_Å": {"HSE06": 0.05, "DD-r²SCAN": 0.05, "HISS": 0.06, "r²SCAN": 0.04}, "part_of_each_relaxation_energy_from_ions_beyond_the_cell_eV": 0.09, "states": [{"charge": -2, "net_spin_μB": 1, "structure_in_HSE06": "One Cu lies on a 4-fold site of Si, with 4 C at 2.00 to 2.05 Å.", "relaxation_energy_eV": {"HSE06": 0.26, "DD-r²SCAN": 0.26, "HISS": 0.29, "r²SCAN": 0.23}, "phonon_energy_meV": {"HSE06": 71, "DD-r²SCAN": 73, "HISS": 78, "r²SCAN": 64}, "Huang_Rhys_factor": {"HSE06": 3.1, "DD-r²SCAN": 3.1, "HISS": 3.3, "r²SCAN": 2.9}}, {"charge": -3, "net_spin_μB": 0, "structure_in_HSE06": "One Cu lies on a 4-fold site of Si, with 4 C at 2.04 to 2.06 Å.", "relaxation_energy_eV": {"HSE06": 0.26, "DD-r²SCAN": 0.26, "HISS": 0.29, "r²SCAN": 0.23}, "phonon_energy_meV": {"HSE06": 73, "DD-r²SCAN": 74, "HISS": 79, "r²SCAN": 66}, "Huang_Rhys_factor": {"HSE06": 3.1, "DD-r²SCAN": 3.0, "HISS": 3.3, "r²SCAN": 2.9}}], "electron_capture": {"reaction": "Cu_Si(-2) + e⁻ → Cu_Si(-3)", "centre": "repulsive", "energy_released_eV": {"HSE06": 0.38, "DD-r²SCAN": 0.57, "HISS": 0.6, "r²SCAN": 0.25}, "barrier_on_the_curves_eV": {"HSE06": 0.01, "DD-r²SCAN": 0.09, "HISS": 0.08, "r²SCAN": 0.0}, "Marcus's_barrier_eV": {"HSE06": 0.01, "DD-r²SCAN": 0.09, "HISS": 0.08, "r²SCAN": 0.0}, "emitted_light_eV": {"HSE06": 0.12, "DD-r²SCAN": 0.31, "HISS": 0.31}, "absorbed_light_that_frees_the_carrier_eV": {"HSE06": 0.64, "DD-r²SCAN": 0.83, "HISS": 0.89, "r²SCAN": 0.48}, "direct_multiphonon_cross_section_at_300_K_cm²": {"HSE06": 1.7e-19, "DD-r²SCAN": 6.1e-20, "HISS": 6.7e-20, "r²SCAN": 2.1e-19}, "its_range_among_the_hybrids_in_decades": 0.4, "in_HSE06": {"coupling_eV_per_u½Å": 0.03, "coupling_taken_at": "Cu_Si(-3)", "Sommerfeld_factor_at_300_K": 0.00034, "coefficient_at_300_K_cm³_per_s": 3.3e-12, "cross_section_cm²": {"150 K": 1.5e-20, "450 K": 5.1e-19}, "its_activation_energy_near_300_K_eV": 0.08}}, "hole_capture": {"reaction": "Cu_Si(-3) + h⁺ → Cu_Si(-2)", "centre": "attractive", "energy_released_eV": {"HSE06": 2.76, "DD-r²SCAN": 2.93, "HISS": 3.08, "r²SCAN": 2.36}, "barrier_rests_on_an_extended_curve_in": "HSE06, DD-r²SCAN, HISS and r²SCAN", "barrier_on_the_curves_eV": {"HSE06": "over 2.5", "DD-r²SCAN": "over 2.5", "HISS": "over 2.5", "r²SCAN": "over 2.5"}, "Marcus's_barrier_eV": {"HSE06": "over 2.5", "DD-r²SCAN": "over 2.5", "HISS": "over 2.5", "r²SCAN": "over 2.5"}, "emitted_light_eV": {"HSE06": 2.5, "DD-r²SCAN": 2.68, "HISS": 2.8, "r²SCAN": 2.13}, "its_width_at_0_K_eV": {"HSE06": 0.36, "DD-r²SCAN": 0.36, "HISS": 0.38, "r²SCAN": 0.33}, "absorbed_light_that_frees_the_carrier_eV": {"HSE06": 3.02, "DD-r²SCAN": 3.19, "HISS": 3.37, "r²SCAN": 2.59}, "doubts_on_the_cross_section": "In HSE06 the capture releases over three times its relaxation energy, where one vibration gives far too little, and other routes usually take over. An attractive centre often captures much faster through its hydrogen-like states.", "direct_multiphonon_cross_section_at_300_K_cm²": {"HSE06": "under 1e-24", "DD-r²SCAN": "under 1e-24", "HISS": "under 1e-24", "r²SCAN": "under 1e-24"}, "in_HSE06": {"coupling_eV_per_u½Å": 0.026, "coupling_taken_at": "Cu_Si(-2)", "Sommerfeld_factor_at_300_K": 40.0}}, "agreement_between_methods": {"the_level_lies": {"in the gap's upper half": "HSE06, DD-r²SCAN, HISS and r²SCAN"}, "the_lower_barrier_on_the_curves_is": {"the electron's": "HSE06, DD-r²SCAN, HISS and r²SCAN"}, "the_electron's_capture_is": {"inverted": "HSE06, DD-r²SCAN, HISS and r²SCAN"}, "the_hole's_capture_is": {"inverted": "HSE06, DD-r²SCAN, HISS and r²SCAN"}, "range_of_λ_among_the_hybrids_as_percent_of_its_mean": 11}, "atoms_in_HSE06": {"orbital_that_takes_the_carrier": "By Löwdin's projections at x = 0.5 and one k-point, which can make like atoms differ, it has 44% on Cu1 (mostly d), 19% on C1 (mostly p) and 14% on C2 (mostly p), and 2% on the half of the atoms that is furthest from the defect.", "bonds_and_near_distances_that_change_most_Å_from_-2_to_-3": ["C1–Si2 1.845 → 1.797", "Si1–C2 1.842 → 1.796", "C1–Cu1 2.004 → 2.044", "C2–Cu1 2.010 → 2.044", "Si3–C1 1.828 → 1.796", "Si4–C2 1.825 → 1.800"], "columns": "atom | place at x = 0, in Å from the defect's middle | move to x = 1, in Å | moments at x = 0 and 1, in μB | Bader charges likewise", "nearest_atoms": ["Cu1 | 0.00 0.00 0.00 | 0.00 0.00 0.00 | 0.50 0.00 | 0.63 0.41", "C1 | 0.02 1.88 -0.69 | -0.02 0.05 0.01 | 0.14 0.00 | -2.56 -2.74", "C2 | 1.66 -0.91 -0.68 | 0.01 -0.04 0.00 | 0.10 0.00 | -2.60 -2.74", "C3 | -1.67 -0.94 -0.68 | 0.00 -0.02 0.00 | 0.02 0.00 | -2.70 -2.73", "C4 | 0.00 -0.01 2.05 | 0.00 0.01 0.00 | 0.01 0.00 | -2.71 -2.72", "Si1 | 1.54 -2.62 -0.01 | 0.00 0.00 -0.01 | 0.03 0.00 | 2.85 2.86", "Si2 | -1.51 2.65 -0.01 | 0.01 0.00 0.00 | 0.03 0.00 | 2.85 2.86", "Si3 | 1.53 2.66 -0.01 | -0.02 0.00 0.00 | 0.01 0.00 | 2.86 2.86", "Si4 | 1.55 -0.88 -2.50 | 0.00 -0.01 0.02 | 0.01 0.00 | 2.87 2.87", "Si5 | 0.01 1.78 -2.51 | 0.00 0.00 0.03 | 0.01 0.00 | 2.87 2.87"]}, "curves_in_HSE06": {"columns": "x | Q in u½Å | the cell's energy in eV above its own minimum, of Cu_Si(-2) | of Cu_Si(-3). Brackets mark a point that the curve leaves out, as one charge's electrons are changing their state there or before it, and a dash one that wasn't obtained.", "points": ["-4.06 | -2.14 | 2.591 | 4.024", "-2.95 | -1.55 | 1.393 | 2.519", "-1.91 | -1.00 | 0.594 | 1.399", "-0.91 | -0.48 | 0.137 | 0.616", "0.00 | 0.00 | 0.000 | 0.172", "0.25 | 0.13 | 0.011 | 0.097", "0.50 | 0.26 | 0.042 | 0.043", "0.75 | 0.39 | 0.096 | 0.011", "1.00 | 0.53 | 0.171 | 0.000", "1.90 | 1.00 | (0.538) | 0.144", "2.82 | 1.49 | – | 0.607", "3.75 | 1.97 | – | 1.408", "4.70 | 2.48 | – | 2.609"]}, "host_crystal": {"primitive_cell_Å": ["3.0779 0.0000 0.0000", "-1.5390 2.6655 0.0000", "0.0000 0.0000 10.0772"], "supercell_matrix": [[0, 4, 0], [2, -1, -1], [-5, -2, 0]], "nearest_image_Å": 12.3, "means_over_directions_in_r²SCAN": {"optical_permittivity": 6.64, "static_permittivity": 10.0, "mean_longitudinal_optical_phonon_meV": 121}, "masses_of_one_band_and_valley_in_HSE06": {"electron": {"density_of_states": 0.35, "harmonic_mean": 0.34}, "hole": {"density_of_states": 1.6, "harmonic_mean": 0.68}}}, "run_times": ["HSE06 relaxation and search for lower electronic states in our DFT code, 3 runs (160 atoms): 22 to 38 s each on one H100.", "HSE06 in our DFT code: both charges' relaxations, the points of both curves, and the searches for lower electronic states (160 atoms): 236 s on one H100.", "HSE06 relaxation of the perfect supercell, and band edges in the primitive cell, in our DFT code (160 atoms): 12 s on one H200.", "HSE06 electron–phonon couplings with the band edges in our DFT code (160 atoms): 161 s on one H100.", "DD-r²SCAN in our DFT code: both charges' relaxations, the points of both curves, and the searches for lower electronic states (160 atoms): 324 s on one H100.", "DD-r²SCAN relaxation of the perfect supercell, and band edges in the primitive cell, in our DFT code (160 atoms): 13 s on one H200.", "HISS in our DFT code: both charges' relaxations, the points of both curves, and the searches for lower electronic states (160 atoms): 285 s on one H100.", "HISS relaxation of the perfect supercell, and band edges in the primitive cell, in our DFT code (160 atoms): 33 s on one H200.", "r²SCAN in our DFT code: both charges' relaxations, the points of both curves, and the searches for lower electronic states (160 atoms): 1,312 s on 32 vCPUs (Intel Xeon).", "r²SCAN relaxation of the perfect supercell, and band edges in the primitive cell, in our DFT code (160 atoms): 23 s on 32 vCPUs (AMD EPYC)."]}